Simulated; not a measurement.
{"formula": "LaPt5Sb", "space_group": "R-3", "property": "plasma frequency and Fermi velocity", "method": {"name": "r²SCAN", "program": "The DFT code and BoltzTraP2 26.3.1", "known_error": "In our tests on 28 metals, its plasma frequencies missed the measured ones by 13% in the median and were mostly too high, most of all in the magnets Fe and FeSn, at 1.7 and 2.6 times the measured."}, "notes": ["BoltzTraP2 interpolated the bands from 8342 irreducible k-points. The sums over the Fermi surface are at 300 K, without spin–orbit coupling. The plasma frequency is Drude's, unscreened. All electrons are taken to have one mean free path λ, which isn't calculated. Correlations that make electrons heavier are left out."], "values": {"plasma_frequency_eV": 1.75, "rms_fermi_velocity_1e5_m_per_s": 2.37, "resistivity_times_mean_free_path_1e-16_ohm_m2": 41.6, "lowest_plasma_frequency_eV": 1.72, "highest_plasma_frequency_eV": 1.77, "resistivity_times_mean_free_path_along_best_axis_1e-16_ohm_m2": 41.0, "resistivity_times_mean_free_path_along_worst_axis_1e-16_ohm_m2": 42.7}, "structure": {"cell": {"a": 5.406, "c": 31.257}, "sites": [["La", "3a", 0, 0, 0], ["La", "3b", 0, 0, 0.5], ["Pt", "6c", 0, 0, 0.1659], ["Pt", "6c", 0, 0, 0.3129], ["Pt", "18f", 0.0015, 0.4489, 0.5734], ["Sb", "6c", 0, 0, 0.3943]], "relaxed_in": "r²SCAN", "starting_structure": "a calculated one, made by putting other elements into a structure from the Materials Project or the Crystallography Open Database and relaxing it with the learned potential PET-OMat"}, "ground_state": {"method": "r²SCAN", "program": "dft", "energy_above_hull_meV_per_atom": 8, "magnetic_order": "none"}, "notes_on_the_results": {"notes": ["The plasma frequency is 1.77 eV in the ab plane and 1.72 along c, with a root mean square of 1.75. On their own k-mesh, these sums have 0.40 states per eV and atom at the Fermi level.", "The resistivity times λ is 41.0 × 10⁻¹⁶ Ω m² in the ab plane and 42.7 along c, with a harmonic mean of 41.6."]}, "run_times": {"this_property": ["r²SCAN single point with band energies, 24 runs (14 atoms, 242 k-points): from 12 s (bands at 56 k-points) to 84 s (bands at 834 k-points) on 16 vCPUs (AMD EPYC), summing to 22 min.", "BoltzTraP2, band interpolation and Boltzmann transport, 5 runs (14 atoms): from 3 s (7 bands, 56 irreducible k-points) to 40 s (8 bands, 2,864 irreducible k-points) on 4 vCPUs (AMD EPYC), summing to 57 s.", "BoltzTraP2, band interpolation and Boltzmann transport (14 atoms, 8 bands, 8,342 irreducible k-points): 3.3 min on 32 vCPUs (Intel Xeon).", "Together these used 7.5 vCPU-hours."]}}